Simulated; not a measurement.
{"formula": "Ba8IrIn2", "space_group": "C2/m", "property": "plasma frequency and Fermi velocity", "method": {"name": "r²SCAN", "program": "The DFT code and BoltzTraP2 26.3.1", "known_error": "In our tests on 28 metals, its plasma frequencies missed the measured ones by 13% in the median and were mostly too high, most of all in the magnets Fe and FeSn, at 1.7 and 2.6 times the measured."}, "notes": ["BoltzTraP2 interpolated the bands from 352 irreducible k-points. The sums over the Fermi surface are at 300 K, without spin–orbit coupling. The plasma frequency is Drude's, unscreened. All electrons are taken to have one mean free path λ, which isn't calculated. Correlations that make electrons heavier are left out.", "These are the figures of the magnetic order that is given, and can change much with that order.", "The remaining notes are on the crystal's structure and ground state.", "r²SCAN can give a metal moments that are too large, or that the real one lacks, and can choose the wrong order."], "structure": {"cell": {"a": 20.596, "b": 6.104, "c": 7.945, "beta": 109.45}, "sites": [["Ba", "4i", 0.0949, 0, 0.3896], ["Ba", "4i", 0.1437, 0, 0.9383], ["Ba", "4i", 0.2857, 0, 0.7222], ["Ba", "4i", 0.4811, 0, 0.2094], ["Ir", "2a", 0, 0, 0], ["In", "4i", 0.3211, 0, 0.3045]], "relaxed_in": "r²SCAN", "starting_structure": "a calculated one from the Alexandria database"}, "values": {"plasma_frequency_eV": 1.42, "rms_fermi_velocity_1e5_m_per_s": 2.03, "resistivity_times_mean_free_path_1e-16_ohm_m2": 55.1, "lowest_plasma_frequency_eV": 1.03, "highest_plasma_frequency_eV": 1.72, "resistivity_times_mean_free_path_along_best_axis_1e-16_ohm_m2": 38.9, "resistivity_times_mean_free_path_along_worst_axis_1e-16_ohm_m2": 93.3, "spin_polarisation_of_current_percent": 21}, "ground_state": {"method": "r²SCAN", "program": "dft", "energy_above_hull_meV_per_atom": 62, "magnetic_order": "ferromagnetic", "kind_of_order_is_decided_in_this_method": false}, "notes_on_the_results": {"notes": ["The plasma frequency is 1.72 eV along b, 1.42 at 10° from a and 1.03 at 10° from the normal to the ab plane, with a root mean square of 1.42.", "The resistivity times λ is 38.9 × 10⁻¹⁶ Ω m² along b, 55.4 at 10° from a and 93.3 at 10° from the normal to the ab plane, with a harmonic mean of 55.1.", "The mean plasma frequency is 1.10 eV for the majority spin and 0.89 eV for the minority spin, which add in squares. In these sums the two spins have 0.32 and 0.47 states per eV and atom, with root-mean-square velocities of 2.47 and 1.66 × 10⁵ m/s. With one relaxation time, the current's spin polarisation is 21%, in favour of the majority spin."]}, "run_times": {"this_property": ["r²SCAN single point with band energies, 5 runs (11 atoms, 200 k-points, spin-polarised): from 38 s (bands at 58 k-points) to 89 s (bands at 320 k-points) on 16 vCPUs (AMD EPYC), summing to 5.9 min.", "BoltzTraP2, band interpolation and Boltzmann transport, 3 runs (11 atoms): from 3 s (15 bands, 58 irreducible k-points) to 4 s (16 bands, 352 irreducible k-points) on 4 vCPUs (AMD EPYC), summing to 10 s.", "Together these used 95 vCPU-minutes."]}}